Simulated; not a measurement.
{"material": "amorphous Y₂₆Zr₂₆La₂₅Hf₂₃ oxide", "family": "amorphous high-κ oxides", "design": {"base": "Zr", "second": "Hf", "second_percent": 23, "third": "La", "third_percent": 25, "fourth": "Y", "fourth_percent": 26, "nitrogen": 0}, "nominal_atomic_percent": {"Hf": 8.38, "La": 9.11, "O": 63.57, "Y": 9.47, "Zr": 9.47}, "method": "One cell of this glass, which learned potentials quenched from the melt and DFT then relaxed. One cell's values scatter about the glass's. Springs kept the hot anions from pairing. So fast a quench leaves more disorder than a real glass has, and the composition may really crystallise or unmix. VASP then calculated the cells in r²SCAN+rVV10 at one k-point, without spin. A cell counts as relaxed if no force is over 0.15 eV/Å. A learned potential proposes how the ions follow a strain or a field, and directions in which it slides are pinned. That can leave one cell's modulus a fifth too high. The moduli are Voigt's averages, an upper bound. Neighbours are counted within 1.32 times the cation's usual distance to its three nearest anions, and their means are over the cations. The mean bond length averages each kind of bond's median. The formation energy is from the elements' crystals and molecules, whose runs had their own cutoff and k-meshes, with no correction. The electrons' responses are plain r²SCAN's. The spectrum is of independent electrons on a finer mesh, with the empty bands raised by HSE06's shift. Tauc's line is fitted where α is 30,000 to 200,000 per cm, and no gap is given where it ends well below the cells' lowest transitions. The index is at 633 nm, from ε∞ in a finite field, with that spectrum's dispersion.", "check_against_measurements": {"summary": "Against measurements on dense films and bulk glasses of oxides and oxynitrides, this method's mean error, and its root-mean-square error in a change, were: density 1% low and 5% (45 cases); Young's modulus 18% low and 21% (29 cases); index 1% high and 3% (34 cases); dielectric constant κ 3% low and 37% (76 cases); Tauc gap 13% low and 23% (31 cases, and 1 with no value). Over amorphous materials of all sorts, they were 1% high and 2% for 50 bond lengths, and 1% high and 13% for 53 coordination numbers. No formation energy or thermal conductivity was compared.", "properties": {"density": {"bar": "met", "least_change_taken_as_resolved": "12%"}, "Young's modulus": {"bar": "missed, with an error in a change of 21% (23% among films), against a bar of 11% and 64% for predicting no change", "least_change_taken_as_resolved": "26%"}, "refractive index": {"bar": "missed, with an error in a change of 4.1% among films, against a bar of 3.5% and 19% for predicting no change", "least_change_taken_as_resolved": "7%"}, "dielectric constant κ": {"bar": "missed, with an error in a change of 37% (45% among films), against a bar of 15% and 90% for predicting no change", "least_change_taken_as_resolved": "57%"}, "Tauc gap": {"bar": "missed, with an error in a change of 23%, against a bar of 9% and 39% for predicting no change", "least_change_taken_as_resolved": "26%"}, "mean bond length": {"bar": "missed, with an error in a change of 2.7% among films, against a bar of 2% and 22% for predicting no change", "least_change_taken_as_resolved": "4%"}, "mean coordination number": {"bar": "missed, with an error in a change of 13% (15% among films), against a bar of 10% and 69% for predicting no change", "least_change_taken_as_resolved": "17%"}}}, "atoms_in_the_cell": {"Hf": 8, "La": 9, "O": 63, "Y": 9, "Zr": 10}, "density_g_per_cm3": 6.159, "youngs_modulus_gpa": 95.652, "mean_coordination": 6.111, "mean_bond_length_angstrom": 2.231, "formation_energy_ev_per_atom": -3.739, "static_dielectric_constant": 20.827, "refractive_index": 2.034, "tauc_gap_ev": 5.294, "bulk_modulus_gpa": 89.773, "shear_modulus_gpa": 36.166, "electronic_dielectric_constant": 4.012, "hse06_gap_between_levels_at_gamma_ev": 5.163, "failures": [], "structure_from_the_learned_potential": {"cubic_cell_side_angstrom": 11.344, "positions_angstrom": {"Hf": [[7.725, 7.887, 8.397], [0.742, 6.97, 4.61], [3.771, 5.691, 4.298], [3.845, 0.264, 9.125], [4.807, 8.266, 10.489], [1.777, 9.041, 8.997], [0.498, 3.804, 11.045], [9.452, 5.51, 5.905]], "La": [[10.293, 9.492, 6.52], [9.697, 1.168, 1.327], [4.619, 2.398, 4.385], [7.305, 0.603, 6.501], [3.748, 4.173, 9.98], [6.29, 4.522, 7.106], [1.746, 2.878, 6.849], [6.787, 7.745, 4.819], [7.17, 0.249, 10.259]], "O": [[7.846, 2.147, 0.196], [6.157, 2.608, 6.007], [5.119, 10.163, 10.105], [10.934, 7.01, 2.821], [3.256, 7.694, 9.37], [9.79, 11.188, 10.48], [2.45, 1.636, 8.622], [11.317, 10.024, 8.598], [7.641, 10.915, 1.144], [8.233, 1.01, 3.56], [3.635, 5.898, 0.459], [9.568, 0.177, 5.889], [3.358, 8.747, 0.531], [10.562, 7.17, 5.954], [9.807, 8.746, 0.881], [5.686, 0.066, 4.776], [5.088, 8.76, 6.112], [8.683, 8.9, 3.392], [1.346, 4.395, 9.221], [2.894, 3.976, 5.021], [3.011, 11.138, 1.733], [7.897, 5.357, 1.217], [4.851, 7.027, 3.104], [2.603, 2.075, 2.87], [8.114, 1.533, 8.518], [5.205, 0.257, 7.659], [3.114, 10.004, 4.374], [2.974, 10.077, 7.741], [2.49, 3.155, 0.296], [6.058, 9.472, 2.8], [0.385, 4.625, 1.515], [1.168, 7.494, 7.908], [2.16, 10.835, 10.246], [2.569, 6.938, 5.5], [5.261, 6.062, 5.644], [2.034, 5.891, 3.197], [5.832, 7.404, 8.831], [5.741, 4.267, 11.293], [10.33, 4.954, 7.735], [5.32, 1.467, 2.189], [7.619, 4.31, 9.043], [10.112, 3.018, 2.831], [0.715, 8.684, 10.78], [6.001, 7.464, 0.564], [0.195, 1.82, 11.309], [11.128, 5.0, 4.69], [9.75, 7.608, 8.912], [7.913, 9.058, 10.19], [0.28, 9.071, 4.581], [11.038, 2.136, 7.923], [8.832, 3.488, 6.299], [0.582, 1.993, 4.82], [4.11, 4.963, 7.888], [4.565, 1.5, 10.574], [0.197, 6.02, 10.82], [4.796, 4.428, 2.963], [8.332, 5.785, 4.256], [0.136, 10.855, 2.121], [1.528, 8.596, 2.233], [9.859, 3.758, 10.352], [7.926, 9.357, 7.136], [3.044, 1.022, 5.63], [7.874, 6.508, 6.877]], "Y": [[1.168, 3.694, 3.367], [3.953, 7.137, 7.273], [1.537, 6.649, 1.125], [9.77, 2.081, 4.828], [0.363, 0.755, 9.43], [9.633, 5.189, 2.576], [1.746, 0.296, 3.883], [7.637, 8.737, 1.301], [3.935, 8.959, 2.671]], "Zr": [[9.347, 3.155, 8.354], [5.36, 5.637, 1.417], [0.068, 6.148, 8.871], [10.017, 9.211, 10.283], [10.588, 9.012, 2.813], [3.611, 1.635, 1.104], [7.765, 4.031, 11.032], [6.641, 0.097, 2.879], [1.635, 9.998, 0.792], [4.153, 10.566, 6.01]]}}, "structure_relaxed_by_dft": {"cubic_cell_side_angstrom": 11.333, "positions_angstrom": {"Hf": [[7.701, 7.894, 8.379], [0.739, 6.974, 4.599], [3.768, 5.687, 4.275], [3.844, 0.242, 9.133], [4.774, 8.209, 10.487], [1.764, 9.039, 8.971], [0.512, 3.826, 11.039], [9.451, 5.513, 5.889]], "La": [[10.273, 9.487, 6.51], [9.689, 1.178, 1.323], [4.607, 2.389, 4.381], [7.301, 0.604, 6.501], [3.762, 4.085, 9.939], [6.301, 4.528, 7.096], [1.757, 2.877, 6.843], [6.785, 7.743, 4.817], [7.124, 0.267, 10.262]], "O": [[7.85, 2.154, 0.197], [6.143, 2.609, 6.005], [5.08, 10.114, 10.124], [10.913, 7.023, 2.841], [3.23, 7.686, 9.34], [9.817, 11.179, 10.496], [2.489, 1.668, 8.653], [11.295, 10.022, 8.588], [7.627, 10.896, 1.143], [8.242, 1.008, 3.558], [3.642, 5.897, 0.404], [9.566, 0.189, 5.887], [3.312, 8.691, 0.546], [10.541, 7.181, 5.935], [9.805, 8.744, 0.889], [5.687, 0.058, 4.785], [5.063, 8.731, 6.123], [8.667, 8.89, 3.409], [1.353, 4.411, 9.223], [2.884, 3.972, 4.998], [3.026, 11.104, 1.722], [7.888, 5.377, 1.208], [4.858, 7.009, 3.097], [2.589, 2.044, 2.867], [8.105, 1.538, 8.522], [5.231, 0.223, 7.689], [3.114, 9.989, 4.381], [2.953, 10.102, 7.73], [2.486, 3.15, 0.301], [6.06, 9.453, 2.806], [0.394, 4.65, 1.52], [1.15, 7.499, 7.867], [2.161, 10.813, 10.231], [2.567, 6.923, 5.487], [5.25, 6.043, 5.634], [2.038, 5.913, 3.175], [5.822, 7.365, 8.835], [5.74, 4.241, 11.272], [10.361, 4.939, 7.701], [5.322, 1.454, 2.201], [7.638, 4.337, 9.026], [10.117, 3.026, 2.827], [0.719, 8.669, 10.757], [5.992, 7.455, 0.575], [0.2, 1.836, 11.305], [11.129, 5.008, 4.682], [9.717, 7.6, 8.891], [7.903, 9.066, 10.166], [0.292, 9.099, 4.589], [11.033, 2.134, 7.92], [8.814, 3.496, 6.296], [0.584, 1.996, 4.821], [4.086, 4.9, 7.855], [4.597, 1.481, 10.574], [0.175, 6.027, 10.813], [4.762, 4.405, 2.941], [8.333, 5.795, 4.242], [0.132, 10.876, 2.145], [1.494, 8.61, 2.246], [9.861, 3.753, 10.338], [7.893, 9.34, 7.081], [3.039, 1.021, 5.65], [7.872, 6.502, 6.863]], "Y": [[1.173, 3.689, 3.354], [3.934, 7.089, 7.265], [1.557, 6.675, 1.094], [9.764, 2.088, 4.823], [0.366, 0.765, 9.435], [9.637, 5.197, 2.559], [1.721, 0.27, 3.907], [7.63, 8.715, 1.303], [3.932, 8.951, 2.674]], "Zr": [[9.346, 3.158, 8.344], [5.351, 5.615, 1.4], [0.06, 6.159, 8.857], [10.006, 9.206, 10.275], [10.572, 9.026, 2.82], [3.614, 1.628, 1.117], [7.761, 4.043, 11.015], [6.647, 0.093, 2.889], [1.619, 9.995, 0.792], [4.156, 10.547, 6.023]]}}, "run_times": ["melt and quench on the learned potential PET-MAD-S 1.6 (with VASP's single points, to correct its pressure), 6 runs (96 to 99 atoms): 7,397 to 14,167 s each on 4 vCPUs (AMD EPYC).", "r²SCAN+rVV10 relaxation in VASP, 6 runs (96 to 99 atoms): 425 to 1,231 s each on 16 vCPUs (AMD EPYC, Intel Xeon).", "r²SCAN response to a field in VASP, 4 runs (96 to 99 atoms): 2,444 to 4,095 s each on 16 vCPUs (AMD EPYC).", "r²SCAN+rVV10 force constants in VASP, 4 runs (96 to 99 atoms): 714 to 1,857 s each on 16 vCPUs (AMD EPYC, Intel Xeon).", "r²SCAN+rVV10 elastic constants in VASP, 6 runs (96 to 99 atoms): 1,288 to 3,634 s each on 16 vCPUs (AMD EPYC, Intel Xeon).", "HSE06 levels in VASP, 4 runs (96 to 99 atoms): 315 to 527 s each on 16 vCPUs (AMD EPYC, Intel Xeon).", "r²SCAN optical spectrum in VASP, 4 runs (96 to 99 atoms): 710 to 2,157 s each on 16 vCPUs (AMD EPYC, Intel Xeon)."]}